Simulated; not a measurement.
{"formula": "Lu2RuRh", "space_group": "Fm-3m", "property": "orbital make-up of the electronic states", "method": {"name": "r²SCAN, with Löwdin's projections of the states", "program": "our DFT code", "known_error": "In our tests on 61 crystals, our DFT code and VASP agreed within 0.05 eV on a centre and 1 point on a share nine times in ten, but another choice of orbitals often changes a share by 10 to 60% of itself, and typically moves a centre by 0.1 eV, or by 0.3 for an early metal's d and 0.7 for a metal's p."}, "notes": ["Our DFT code projects the states on free atoms' orbitals, made orthogonal by Löwdin's method, and our own script averages over energy, so counts and shares are approximate.", "A shell's centre is the mean energy of the middle 80% of its filled states, over all its element's atoms, and its marks are the means around their 10% and 90% points. Its count includes its share of the bonds, so a formally empty shell has one too.", "Energies are from the Fermi level, and states are counted down to −12 eV, or −17 for Lu 5d. A shell may have gaps between its marks, so its centre is a mean and needn't be a level. Weight in a distant band can pull a mark far out, and the centre too.", "Densities of states are of both spins, and are converged to about 5%, except beside narrow peaks and in dips. Those at the Fermi level are averaged over about 0.1 eV, so beside a steep edge they take in its tail.", "The rest of the states lies in shells that aren't named, such as most elements' outer s, or in no orbital, as between the atoms. Most metals' empty p shells aren't projected on, so their neighbours' counts and shares take in part of that weight.", "The d shell of Lu is wide enough to take in part of the neighbours' states, so its weight in the filled states and at the Fermi level can be too high.", "r²SCAN puts Lu's filled 4f levels too high, so their centre is too shallow.", "These states are calculated without spin–orbit coupling, which would split Lu 4f."], "values": {"filled_shells": {"Lu 5d": {"electrons_per_atom": 2.1, "centre_eV": -2.22, "lower_mark_eV": -3.7, "upper_mark_eV": -0.6}, "Lu 4f": {"electrons_per_atom": 14.0, "centre_eV": -3.9, "lower_mark_eV": -4.0, "upper_mark_eV": -3.8}, "Ru 4d": {"electrons_per_atom": 7.5, "centre_eV": -1.56, "lower_mark_eV": -3.3, "upper_mark_eV": -0.7}, "Rh 4d": {"electrons_per_atom": 8.3, "centre_eV": -2.37, "lower_mark_eV": -3.6, "upper_mark_eV": -1.0}}, "states_at_the_fermi_level_per_eV_per_atom": 0.43, "mean_states_per_eV_per_atom_in_ranges_from_the_fermi_level": {"−1.5 to 0 eV": 1.42, "−0.3 to 0 eV": 0.5, "0 to 0.3 eV": 0.39, "0 to 1.5 eV": 0.36}, "shares_at_the_fermi_level_percent": {"Lu 5d": 39, "Ru 4d": 26, "Rh 4d": 14, "the rest": 21}, "states_at_the_fermi_level_per_eV_per_atom_of_its_element": {"Lu 5d": 0.33, "Lu 4f": 0.004, "Ru 4d": 0.44, "Rh 4d": 0.25}}, "structure": {"cell": {"a": 6.639}, "sites": [["Lu", "8c", 0.25, 0.25, 0.25], ["Ru", "4a", 0, 0, 0], ["Rh", "4b", 0.5, 0.5, 0.5]], "relaxed_in": "r²SCAN", "starting_structure": "a calculated one from the Materials Project"}, "ground_state": {"method": "r²SCAN", "program": "our DFT code", "energy_above_hull_meV_per_atom": 0, "magnetic_order": "none"}, "notes_on_the_results": {"notes": ["Within 1.5 eV of the Fermi level the density of states, per eV and atom and averaged over about 0.1 eV, is highest (2.63) at −1.15 eV. It stays above half of that from −1.53 to −0.73 eV, which reaches beyond those 1.5 eV. Within 1.5 eV of the Fermi level it is lowest (0.21) at +0.55 eV."]}, "run_times": {"this_property": ["Our DFT code, r²SCAN single point with density of states (4 atoms, 9×9×9 k-mesh, 17×17×17 k-mesh for the density of states): 22 s on 4 vCPUs (Intel Xeon)."]}}